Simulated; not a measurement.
{"formula": "YScW2N6", "space_group": "C2/c", "property": "phonon spectrum", "method": {"name": "harmonic phonons by finite displacements in r²SCAN", "program": "The DFT code for the forces and phonopy 4.13 for the interpolation, with our own scripts for the force constants and sums", "known_error": "In our tests of r²SCAN on insulators without moments, the highest optical frequency at Γ, without any longitudinal shift, was typically 1.3% from the measured one (91 crystals) and the entropy at 298 K 1.2% (62), with nine in ten within about 6 and 4%, but one soft polar mode was 30% too low."}, "notes": ["The force constants are from frozen waves at 6 distinct wavevectors, on a superlattice that is at least 12 Å across.", "The LO–TO splitting is from Born charges and ε∞ found by perturbation theory with r²SCAN.", "The optical frequencies at Γ are without the shift of the longitudinal modes.", "The sums over the modes are given whether or not the crystal survives to each temperature, and leave out anharmonicity and thermal expansion.", "An instability between the calculated wavevectors could be missed, as could a weak one to a uniform strain.", "The Debye temperature is that of a Debye spectrum with the same mean frequency, and can lie far from the usual one, which rests on the sound waves.", "The dispersion's lines are in the reciprocal axes of the conventional cell, and run from Γ up to the wave that doubles the primitive cell. A point with * is interpolated, which is least sure for the lowest branches, and can make a real mode imaginary. At ζ = 0 the longitudinal modes have their shift for that direction.", "Wavevectors q are in the reciprocal axes of the conventional cell.", "The values leave out spin–orbit coupling.", "The remaining notes are on the crystal's structure and ground state.", "The gap in r²SCAN is typically 20 to 30% too narrow, by our tests."], "structure": {"cell": {"a": 11.277, "b": 9.448, "c": 6.204, "beta": 114.81}, "sites": [["Y", "4e", 0, 0.0959, 0.25], ["Sc", "4e", 0, 0.7289, 0.25], ["W", "8f", 0.2064, 0.4146, 0.187], ["N", "8f", 0.1131, 0.1084, 0.6708], ["N", "8f", 0.1223, 0.2504, 0.1483], ["N", "8f", 0.145, 0.462, 0.8657]], "relaxed_in": "r²SCAN", "starting_structure": "a calculated one from the Alexandria database"}, "values": {"has_imaginary_modes": false, "highest_frequency_cm-1": 1058, "optical_frequencies_at_gamma_cm-1": [65, 70, 103, 116, 120, 129, 145, 152, 153, 163, 167, 172, 190, 191, 194, 222, 229, 234, 234, 240, 256, 271, 281, 284, 287, 303, 326, 329, 348, 361, 368, 377, 392, 393, 412, 413, 414, 419, 448, 459, 472, 497, 504, 564, 575, 730, 742, 772, 777, 784, 790, 872, 915, 994, 1003, 1051, 1052], "highest_longitudinal_frequency_at_gamma_cm-1": 1054, "frequencies_at_zone_boundary_cm-1": {"q = (1/2, 1/2, 0)": [51, 58, 62, 71, 93, 108, 116, 119, 139, 141, 147, 148, 160, 165, 173, 177, 199, 202, 222, 227, 238, 239, 241, 256, 277, 281, 291, 303, 307, 315, 333, 340, 348, 371, 383, 390, 403, 412, 412, 414, 436, 442, 465, 477, 499, 516, 564, 565, 740, 756, 786, 787, 802, 828, 878, 961, 996, 1006, 1054, 1056], "q = (1, 0, 0)": [65, 72, 72, 77, 105, 106, 116, 131, 138, 139, 147, 159, 161, 161, 171, 173, 190, 206, 215, 227, 229, 245, 248, 266, 271, 286, 295, 299, 305, 334, 336, 346, 354, 364, 373, 384, 399, 406, 409, 418, 432, 438, 471, 483, 496, 519, 553, 565, 734, 773, 785, 787, 795, 865, 912, 915, 980, 1026, 1054, 1058], "q = (1/2, 1/2, 1/2)": [66, 77, 81, 95, 106, 106, 124, 128, 137, 146, 147, 150, 167, 168, 169, 179, 191, 197, 209, 224, 232, 249, 257, 266, 275, 280, 285, 293, 299, 308, 324, 336, 361, 371, 387, 388, 396, 400, 405, 422, 427, 448, 454, 472, 499, 506, 557, 566, 738, 744, 774, 774, 858, 871, 894, 896, 1028, 1030, 1035, 1043], "q = (0, 0, 1/2)": [67, 67, 75, 75, 96, 96, 111, 111, 140, 140, 151, 151, 166, 166, 179, 179, 194, 194, 225, 225, 245, 245, 257, 257, 262, 262, 283, 283, 303, 303, 331, 331, 370, 370, 389, 389, 397, 397, 422, 422, 436, 436, 458, 458, 508, 508, 566, 566, 742, 742, 775, 775, 861, 861, 895, 895, 1027, 1027, 1035, 1035], "q = (1, 0, 1/2)": [82, 82, 100, 100, 109, 109, 133, 133, 138, 138, 158, 158, 165, 165, 165, 165, 190, 190, 217, 217, 249, 249, 265, 265, 281, 281, 294, 294, 304, 304, 324, 324, 363, 363, 379, 379, 406, 406, 418, 418, 442, 442, 456, 456, 497, 497, 558, 558, 744, 744, 777, 777, 865, 865, 901, 901, 1031, 1031, 1040, 1040]}, "dispersion_cm-1": {"(ζ, 0, 0)": {"ζ = 0": [0, 0, 0, 65, 70, 103, 116, 120, 129, 146, 152, 153, 163, 168, 172, 190, 191, 194, 222, 230, 234, 240, 241, 256, 271, 284, 287, 296, 326, 329, 333, 348, 361, 368, 377, 392, 396, 412, 413, 417, 419, 448, 459, 472, 497, 518, 564, 575, 742, 772, 777, 784, 790, 872, 903, 915, 1001, 1003, 1051, 1052], "ζ = 1/2*": [43, 48, 65, 79, 91, 105, 108, 122, 125, 139, 150, 160, 161, 163, 175, 182, 185, 199, 225, 231, 236, 242, 248, 255, 279, 281, 291, 297, 303, 326, 328, 349, 355, 367, 378, 398, 404, 406, 411, 414, 427, 438, 471, 472, 499, 519, 559, 571, 739, 775, 779, 786, 792, 870, 905, 914, 989, 1017, 1052, 1054], "ζ = 1": [65, 72, 72, 77, 105, 106, 116, 131, 138, 139, 147, 159, 161, 161, 171, 173, 190, 206, 215, 227, 229, 245, 248, 266, 271, 286, 295, 299, 305, 334, 336, 346, 354, 364, 373, 384, 399, 406, 409, 418, 432, 438, 471, 483, 496, 519, 553, 565, 734, 773, 785, 787, 795, 865, 912, 915, 980, 1026, 1054, 1058]}, "(0, ζ, 0)": {"ζ = 0": [0, 0, 0, 65, 70, 103, 116, 120, 136, 145, 152, 153, 163, 167, 172, 191, 192, 209, 222, 229, 234, 234, 240, 260, 271, 281, 287, 289, 303, 326, 329, 348, 366, 368, 379, 392, 393, 412, 413, 414, 448, 458, 461, 472, 497, 504, 566, 575, 730, 742, 772, 784, 790, 810, 872, 990, 994, 1003, 1052, 1054], "ζ = 1/2*": [44, 62, 63, 76, 84, 113, 116, 120, 132, 138, 149, 149, 153, 172, 174, 185, 194, 206, 218, 222, 231, 234, 242, 265, 275, 282, 288, 298, 317, 332, 332, 333, 355, 375, 381, 386, 392, 412, 413, 415, 433, 448, 464, 482, 496, 512, 564, 565, 733, 758, 770, 788, 791, 843, 871, 965, 988, 1016, 1053, 1058], "ζ = 1": [65, 72, 72, 77, 105, 106, 116, 131, 138, 139, 147, 159, 161, 161, 171, 173, 190, 206, 215, 227, 229, 245, 248, 266, 271, 286, 295, 299, 305, 334, 336, 346, 354, 364, 373, 384, 399, 406, 409, 418, 432, 438, 471, 483, 496, 519, 553, 565, 734, 773, 785, 787, 795, 865, 912, 915, 980, 1026, 1054, 1058]}, "(0, 0, ζ)": {"ζ = 0": [0, 0, 0, 65, 70, 103, 116, 121, 129, 145, 152, 153, 163, 170, 172, 190, 191, 194, 222, 231, 234, 240, 240, 256, 271, 284, 287, 298, 304, 326, 329, 348, 361, 377, 384, 392, 403, 412, 413, 419, 424, 448, 459, 472, 497, 515, 564, 575, 737, 742, 772, 777, 790, 872, 915, 934, 994, 1003, 1051, 1052], "ζ = 1/4*": [42, 42, 66, 85, 90, 98, 102, 125, 131, 140, 148, 154, 165, 165, 169, 174, 189, 202, 225, 232, 235, 244, 255, 255, 264, 278, 282, 293, 297, 324, 327, 339, 356, 378, 381, 397, 397, 410, 410, 425, 431, 441, 460, 465, 501, 514, 563, 572, 734, 746, 774, 774, 818, 871, 906, 916, 1004, 1016, 1046, 1049], "ζ = 1/2": [67, 67, 75, 75, 96, 96, 111, 111, 140, 140, 151, 151, 166, 166, 179, 179, 194, 194, 225, 225, 245, 245, 257, 257, 262, 262, 283, 283, 303, 303, 331, 331, 370, 370, 389, 389, 397, 397, 422, 422, 436, 436, 458, 458, 508, 508, 566, 566, 742, 742, 775, 775, 861, 861, 895, 895, 1027, 1027, 1035, 1035]}}, "density_of_states": {"bin_width_cm-1": 100, "percent_of_modes": [8, 21, 18, 15, 13, 5, 0, 7, 5, 2, 6]}, "mean_frequency_cm-1": 400, "mean_frequency_by_element_cm-1": {"Y": 176, "Sc": 249, "W": 200, "N": 529}, "debye_temperature_of_the_mean_frequency_K": 767, "widest_gap_cm-1": 155, "branch_groups": [{"branches": 44, "range_cm-1": [0, 483], "kinetic_energy_percent": {"N": 48, "W": 25, "Y": 14, "Sc": 13}}, {"branches": 2, "range_cm-1": [496, 521], "kinetic_energy_percent": {"N": 86, "W": 13}}, {"branches": 2, "range_cm-1": [553, 575], "kinetic_energy_percent": {"N": 90}}, {"branches": 12, "range_cm-1": [730, 1058], "kinetic_energy_percent": {"N": 94}}], "zero_point_energy_meV_per_atom": 74.3, "vibrational_free_energy_meV_per_atom": {"50 K": 74, "100 K": 73, "200 K": 63, "298 K": 47, "600 K": -38, "1000 K": -205}, "vibrational_entropy_J_per_K_mol_atoms": {"50 K": 1.4, "100 K": 5.0, "200 K": 12.8, "298 K": 19.4, "600 K": 33.8, "1000 K": 45.7}, "isochoric_heat_capacity_J_per_K_mol_atoms": {"50 K": 3.0, "100 K": 7.9, "200 K": 14.6, "298 K": 18.2, "600 K": 22.5, "1000 K": 24.0}, "isochoric_specific_heat_at_298_K_J_per_g_K": 0.31, "mean_on_site_force_constant_N_per_m": {"Y": 190, "Sc": 185, "W": 803, "N": 292}, "rms_displacement_along_one_axis_at_298_K_Å": {"Y": 0.069, "Sc": 0.072, "W": 0.062, "N": 0.086}, "rms_displacement_along_one_axis_at_0_K_Å": {"Y": 0.036, "Sc": 0.042, "W": 0.027, "N": 0.057}, "rms_displacement_by_axis_at_298_K_Å": {"Y": {"a": 0.069, "b": 0.07, "c": 0.064}, "Sc": {"a": 0.077, "b": 0.072, "c": 0.072}, "W": {"a": 0.058, "b": 0.068, "c": 0.06}, "N": {"a": 0.085, "b": 0.091, "c": 0.082}}}, "ground_state": {"method": "r²SCAN", "program": "dft", "energy_above_hull_meV_per_atom": 35, "magnetic_order": "none"}, "notes_on_the_results": {"notes": ["The zone's boundary is listed only where a wave doubles the cell. The softest mode there has 62% of its kinetic energy on W, 20% on Y and 11% on N."]}, "run_times": {"this_property": ["r²SCAN single point, 139 runs: from 9 s (20 atoms, 96 k-points) to 1.8 min (40 atoms, 48 k-points) on 16 vCPUs, summing to 1.9 h.", "r²SCAN DFPT permittivity and Born charges with their ground state (20 atoms, 60 k-points, further k-points of its own for the field's response): 38 s on 16 vCPUs (Intel Xeon).", "phonopy, phonon spectrum and thermal properties from given force constants (20 atoms): 6 s on 4 vCPUs (AMD EPYC).", "phonopy, phonon density of states from given force constants (20 atoms): 3 s on 4 vCPUs (AMD EPYC).", "phonopy, phonon dispersion from given force constants (20 atoms): 2 s on 4 vCPUs (AMD EPYC).", "Together these used 31 vCPU-hours."]}}